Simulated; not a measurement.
{"material": "amorphous AlN", "defect": "interstitial B", "method": "These results are calculated by density functional theory, in the hybrid HSE06 unless a key names another functional. The film is modelled by 6 periodic cells, with no surface, which were chosen from 12 for a low energy and a wide gap. First the learned potential PET-MAD-S 1.6 quenched them from the melt at about 100 K/ps, with springs to keep hot anions from pairing. r²SCAN then aged each by keeping whichever of over 100 local disturbances lowered it, and r²SCAN+rVV10 relaxed it to zero stress. Plain r²SCAN then relaxed its atoms once more. Each site is a random hollow of a cell. The film only relaxes about the defect, and isn't melted or annealed with it, so an impurity that was there during growth may be bonded otherwise. The search can move the defect by a bond or more, and to another place at each charge. Our plane-wave PAW DFT code relaxed each charge at fixed volume and spin, first in r²SCAN (500 eV) from distorted starts and from the neighbouring charges' structures, and then in HSE06 (450 eV) from the best of those, at the k-point (¼, ¼, ¼), with Γ too for the band edges. Spin–orbit coupling and zero-point motion are left out. Charged cells have Kumagai and Oba's correction, and vertical levels that of Gake et al., both in our own code, with the film's dielectric constants from perturbation theory in r²SCAN, at Γ in one to three of its cells.", "known_error": "In our tests, mostly on vacancies, H and main-group guests in oxides and nitrides, a site's thermodynamic level in HSE06 moved by 0.05 eV in VASP at the same structures (root mean square), by 0.2 in a cell four times as large, and by 0.2 with 60% more starts, which moved a mean of six sites by 0.1. Most hardly moved, and a few by 1 eV or more. Those starts moved HSE06's vertical levels by 0.4 eV, and formation energies in both HSE06 and r²SCAN by 0.2, apart from two sites in Si₃N₄. Where we compared them, HSE06's gaps of such cells lay from about 1.5 eV under measured ones (SiO₂ and AlN) to about 1 over (Nb₂O₅), so whether a level near an edge is in a real film's gap isn't settled.", "check_against_measurements": "We found no measured level of an identified defect in an amorphous nitride. In HSE06, eleven vertical levels in amorphous oxides were 0.9 eV from measured absorption, photoemission and detrapping energies (root mean square), which misses our bar of 0.6, though an absorption also has the attraction that these leave out. The error in a change was 1.2 eV, against 2.1 for predicting none. HSE06's thermodynamic levels in two silicate glasses failed against redox potentials in melts: under 80% of pairs were in order, and changes were worse than predicting none. A melt compensates each charge and these cells don't, and the errors follow the defect's charge, by about 1 eV for each unit.", "definitions": "A level is the Fermi level at which two relaxed charges are equal in energy, whatever barrier lies between them. A vertical level keeps the atoms of its first charge, and has no attraction between electron and hole. Each method's edges are its own highest filled and lowest empty levels of the same cell with nothing added. They can be tail states, and they and the film's own traps can lie on the miscoordinated atoms that a fast quench leaves. U is the level at which a charge gains an electron less that at which it loses one. It is given only at sites where every carrier is on or beside the defect, and the spin on the B changes in both steps with no bond between anions made or broken, so its mean needn't be the difference of the mean levels. A carrier counts as spread if under about half of it lies in a sphere of 15 atoms' volume. So small a cell can't hold a shallow, hydrogen-like state. A state with no unpaired electron is spin-restricted. Each method has its own state of each charge, which is the lowest that it found, except that one with a spread carrier has to be 0.7 eV lower to count, and one with a carrier trapped elsewhere 0.5 eV. Charges that weren't tried can be lower, as the film itself can trap further carriers. A bond is any contact within 0.45 Å of the covalent radii's sum that no third atom bridges at over 80°. Formation energies have the Fermi level at the method's own valence edge, and exchange atoms with α-rhombohedral B. They leave out what the glass itself gained, where undoing the defect shows a gain. If the B held all the change, its formal valence would be the charge. An atom's spin or share is that in its Voronoi cell.", "charges_tried": ["+3", "+2", "+1"], "site": "5 of 6", "place_angstrom": [1.2, 9.76, 9.75], "the_host_cells_atoms_by_number_of_bonds_in_r2scan": {"Al": {"3": 2, "4": 50, "5": 2}, "N": {"3": 3, "4": 48, "5": 3}}, "structure_before_relaxing_made_from_the_r2scan_host": {"lattice_angstrom": [[10.479, -0.015, 0.032], [-0.015, 10.631, 0.062], [0.032, 0.062, 10.522]], "positions_angstrom": {"Al1": [3.15, 1.69, 5.89], "Al2": [1.75, 6.84, 5.74], "Al3": [10.29, 4.78, 3.6], "Al4": [6.52, 10.63, 10.24], "Al5": [8.08, 7.09, 2.48], "Al6": [2.25, 2.77, 8.8], "Al7": [0.48, 4.71, 6.62], "Al8": [5.97, 8.87, 3.47], "Al9": [9.98, 8.97, 7.02], "Al10": [8.47, 1.55, 9.95], "Al11": [3.83, 9.45, 5.52], "Al12": [2.97, 8.74, 2.9], "Al13": [4.85, 1.46, 7.86], "Al14": [4.55, 6.6, 1.9], "Al15": [8.0, 0.51, 7.07], "Al16": [7.97, 5.59, 5.41], "Al17": [8.32, 9.63, 1.28], "Al18": [0.63, 9.84, 2.33], "Al19": [9.01, 6.24, 8.34], "Al20": [2.17, 10.35, 8.19], "Al21": [5.87, 0.84, 5.16], "Al22": [10.29, 8.22, 10.36], "Al23": [2.81, 4.69, 3.76], "Al24": [1.4, 5.69, 9.27], "Al25": [7.61, 2.98, 6.95], "Al26": [4.69, 9.55, 8.3], "Al27": [9.5, 5.53, 0.59], "Al28": [3.67, 4.59, 6.86], "Al29": [9.61, 3.19, 1.52], "Al30": [6.46, 1.45, 2.33], "Al31": [1.29, 6.65, 1.68], "Al32": [5.45, 3.51, 4.5], "Al33": [6.77, 8.62, 6.18], "Al34": [7.8, 8.93, 8.92], "Al35": [0.27, 1.67, 6.6], "Al36": [8.44, 10.18, 4.32], "Al37": [1.11, 10.14, 5.19], "Al38": [10.3, 7.6, 4.13], "Al39": [8.29, 2.49, 4.54], "Al40": [2.15, 4.25, 1.29], "Al41": [4.29, 5.2, 9.83], "Al42": [3.2, 1.28, 3.08], "Al43": [3.3, 7.14, 7.7], "Al44": [6.4, 7.1, 0.09], "Al45": [0.46, 1.57, 3.57], "Al46": [6.67, 4.56, 1.71], "Al47": [0.76, 0.87, 0.32], "Al48": [4.6, 3.0, 1.59], "Al49": [9.87, 3.48, 9.01], "Al50": [4.78, 6.69, 4.98], "Al51": [6.12, 6.61, 7.74], "Al52": [3.08, 8.1, 10.41], "Al53": [7.17, 4.3, 9.81], "Al54": [3.65, 0.27, 0.32], "N55": [0.52, 8.19, 5.66], "N56": [8.35, 9.56, 6.15], "N57": [5.46, 4.02, 0.19], "N58": [6.38, 1.46, 6.85], "N59": [1.44, 0.96, 2.08], "N60": [7.03, 8.83, 0.12], "N61": [2.55, 4.32, 9.96], "N62": [4.51, 6.86, 0.05], "N63": [4.45, 1.88, 4.63], "N64": [1.21, 5.18, 4.79], "N65": [0.7, 3.12, 7.72], "N66": [4.61, 1.12, 1.71], "N67": [10.1, 2.3, 10.51], "N68": [3.46, 7.63, 5.92], "N69": [1.12, 8.05, 2.85], "N70": [10.17, 9.85, 0.72], "N71": [7.52, 0.82, 0.94], "N72": [9.23, 7.23, 1.07], "N73": [8.23, 4.23, 0.87], "N74": [10.2, 10.42, 3.93], "N75": [2.76, 10.07, 4.18], "N76": [8.03, 3.07, 8.78], "N77": [2.99, 3.21, 2.56], "N78": [7.16, 3.85, 5.32], "N79": [7.3, 1.01, 3.95], "N80": [6.04, 3.28, 2.76], "N81": [4.96, 0.36, 9.4], "N82": [1.91, 5.82, 7.39], "N83": [6.17, 8.52, 7.93], "N84": [3.09, 8.7, 8.66], "N85": [1.46, 1.66, 5.15], "N86": [6.47, 6.35, 1.88], "N87": [8.98, 1.88, 6.21], "N88": [9.02, 6.21, 3.88], "N89": [6.53, 6.78, 5.82], "N90": [3.71, 0.08, 6.93], "N91": [3.1, 9.31, 1.16], "N92": [3.58, 2.82, 7.44], "N93": [2.9, 5.79, 2.19], "N94": [2.22, 0.99, 9.6], "N95": [9.24, 5.37, 6.74], "N96": [5.63, 9.62, 5.1], "N97": [1.43, 7.2, 10.4], "N98": [7.24, 6.08, 9.14], "N99": [9.44, 8.08, 8.59], "N100": [7.76, 8.91, 3.01], "N101": [4.2, 4.88, 5.02], "N102": [8.02, 0.14, 8.86], "N103": [0.66, 10.47, 7.12], "N104": [4.56, 7.74, 3.34], "N105": [0.38, 4.84, 1.72], "N106": [4.53, 5.74, 8.02], "N107": [10.12, 5.24, 9.42], "N108": [9.69, 2.97, 3.39], "B109": [1.2, 9.76, 9.75]}}, "gap_in_hse06_ev": 3.39, "gap_in_r2scan_ev": 2.66, "levels": [{"charges": "+3/+2", "above_valence_edge_in_hse06_ev": 2.14, "below_conduction_edge_in_hse06_ev": 1.25, "above_valence_edge_in_r2scan_ev": 1.51, "notes_on_hse06": ["Here a carrier lies mainly on the film's atoms beyond the defect's first neighbours at charge +2, in a trap that the film has anyway or that the defect made."]}, {"charges": "+2/+1", "above_valence_edge_in_hse06_ev": 2.54, "below_conduction_edge_in_hse06_ev": 0.85, "above_valence_edge_in_r2scan_ev": 1.95, "notes_on_hse06": ["Here a carrier lies mainly on the film's atoms beyond the defect's first neighbours at charge +2, in a trap that the film has anyway or that the defect made."]}], "vertical_levels": [{"from_charge": "+1", "to_charge": "+2", "above_valence_edge_in_hse06_ev": 0.05, "below_conduction_edge_in_hse06_ev": 3.34}], "states_in_hse06": [{"charge": "+3", "unpaired_electrons": 0, "lowest_of_the_charges_tried_at_fermi_levels": "below 2.14 eV", "formation_energy_in_r2scan_ev": -2.77, "correction_included_in_hse06_ev": 1.78, "bonds_of_the_added_B": "N at 1.47, N at 1.49, N at 1.50, Al at 2.32, Al at 2.35 Å", "unpaired_electrons_tried_in_either_method": [0], "starts": {"HSE06": 1, "r²SCAN": 10}, "largest_force_ev_per_angstrom": 0.022, "relaxed_positions_of_atoms_that_moved_over_0.15_angstrom": {"Al2": [1.78, 6.88, 5.88], "Al12": [2.82, 8.02, 2.99], "Al18": [0.29, 9.57, 2.46], "Al23": [2.78, 4.86, 3.79], "Al31": [0.82, 6.7, 1.6], "Al38": [10.36, 7.17, 4.36], "Al40": [2.13, 4.47, 1.3], "Al42": [3.33, 1.69, 3.14], "Al48": [4.6, 3.12, 1.5], "N59": [1.63, 0.72, 2.16], "N64": [1.12, 5.34, 4.77], "N66": [4.54, 1.26, 1.68], "N69": [0.91, 7.9, 2.96], "N72": [9.38, 7.13, 1.11], "N75": [2.68, 9.79, 3.95], "N77": [2.97, 3.42, 2.54], "N88": [8.95, 6.07, 3.86], "N91": [3.01, 9.36, 1.42], "N93": [2.82, 6.07, 2.28], "N104": [4.64, 7.61, 3.41], "B109": [2.55, 10.27, 13.04]}}, {"charge": "+2", "unpaired_electrons": 1, "carriers": "some trapped elsewhere in the film", "lowest_of_the_charges_tried_at_fermi_levels": "above 2.14 eV and below 2.54 eV", "formation_energy_in_r2scan_ev": -1.26, "correction_included_in_hse06_ev": 0.9, "bonds_of_the_added_B": "N at 1.47, N at 1.49, N at 1.51, Al at 2.34, Al at 2.36 Å", "atoms_with_most_spin": [{"atom": "Al8", "spin": 0.48, "from_the_added_atom_angstrom": 3.7, "bonds": "N at 1.89, N at 1.89, N at 1.96 Å"}], "other_minima": [{"uncorrected_energy_over_this_in_hse06_ev": 0.66, "unpaired_electrons": 1, "carriers": "on or beside the defect"}], "unpaired_electrons_tried_in_either_method": [1], "starts": {"HSE06": 3, "r²SCAN": 23}, "largest_force_ev_per_angstrom": 0.014, "relaxed_positions_of_atoms_that_moved_over_0.15_angstrom": {"Al8": [5.9, 9.07, 3.29], "Al12": [2.84, 8.04, 2.99], "Al17": [8.19, 9.72, 1.32], "Al18": [0.26, 9.56, 2.47], "Al23": [2.79, 4.88, 3.8], "Al31": [0.82, 6.71, 1.61], "Al38": [10.32, 7.21, 4.35], "Al40": [2.14, 4.49, 1.31], "Al42": [3.33, 1.71, 3.11], "Al48": [4.6, 3.14, 1.49], "N59": [1.62, 0.75, 2.17], "N64": [1.14, 5.33, 4.78], "N66": [4.48, 1.31, 1.63], "N69": [0.91, 7.9, 2.97], "N72": [9.38, 7.13, 1.12], "N75": [2.67, 9.8, 3.95], "N77": [2.98, 3.45, 2.55], "N88": [8.95, 6.07, 3.87], "N91": [2.97, 9.38, 1.41], "N93": [2.83, 6.09, 2.28], "B109": [2.53, 10.29, 13.03]}}, {"charge": "+1", "unpaired_electrons": 0, "carriers": "on or beside the defect", "lowest_of_the_charges_tried_at_fermi_levels": "above 2.54 eV", "formation_energy_in_r2scan_ev": 0.69, "correction_included_in_hse06_ev": 0.32, "bonds_of_the_added_B": "N at 1.48, N at 1.51, Al at 2.08 Å", "unpaired_electrons_tried_in_either_method": [0, 2], "starts": {"HSE06": 1, "r²SCAN": 31}, "largest_force_ev_per_angstrom": 0.042, "relaxed_positions_of_atoms_that_moved_over_0.15_angstrom": {"Al2": [1.81, 6.88, 5.9], "Al3": [10.2, 4.68, 3.53], "Al10": [8.35, 1.63, 9.81], "Al12": [2.83, 7.99, 3.11], "Al14": [4.72, 6.59, 1.99], "Al18": [0.46, 9.44, 2.33], "Al23": [2.8, 4.86, 3.75], "Al29": [9.7, 2.91, 1.45], "Al31": [1.26, 6.44, 1.66], "Al38": [10.41, 7.13, 4.33], "Al40": [1.82, 3.54, 1.27], "Al42": [3.49, 1.63, 3.05], "Al43": [3.32, 7.16, 7.85], "Al46": [6.82, 4.58, 1.76], "Al47": [0.6, 0.87, 0.18], "Al48": [4.69, 3.22, 1.52], "Al49": [9.79, 3.49, 8.83], "Al52": [3.05, 8.15, 10.58], "Al54": [3.63, 0.45, 0.28], "N57": [5.52, 4.2, 0.22], "N59": [0.93, 1.91, 1.7], "N62": [4.51, 6.96, 0.17], "N64": [1.12, 5.35, 4.76], "N66": [4.69, 1.37, 1.52], "N67": [10.0, 2.25, 10.17], "N69": [0.89, 7.77, 2.88], "N73": [8.28, 4.07, 0.86], "N74": [10.31, 10.46, 3.78], "N75": [2.65, 9.57, 4.12], "N76": [7.9, 3.14, 8.7], "N77": [3.13, 3.44, 2.56], "N84": [3.09, 8.75, 8.8], "N88": [8.94, 6.08, 3.88], "N91": [2.89, 9.49, 1.56], "N93": [2.95, 6.19, 2.46], "N104": [4.74, 7.68, 3.47], "B109": [2.9, 10.35, 13.37]}}]}